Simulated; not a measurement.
{"formula": "RbMgCl3", "space_group": "P6_3/mmc", "property": "surface energy and band edges", "of": {"face": "(1 0 -1 2)", "termination": "half a plane of Cl, with Mg at 0.30 Å beneath it as cut"}, "method": {"name": "r²SCAN+rVV10 on a slab, with HSE06 for the band edges that are marked so", "program": "dft", "known_error": "In our tests on ten faces, ionisation energies were on average 0.4 eV off in HSE06 and 0.8 in r²SCAN, and up to 1.1 and 1.7 too low (MgO), and seven faces' affinities 0.3 and 0.4 eV off on average, and up to 0.9 and 1.2; the surface energy is untested."}, "notes": ["The cut leaves half of one plane on each side, and a face that ends in a whole plane can have very different values.", "The cut breaks 16.8 Rb–Cl (3.52 to 3.62 Å) and 5.0 Mg–Cl (2.46 Å) bonds per nm², for the two new faces together.", "The slab is bare and stoichiometric. A learned potential (PET-OMat) chose its cut and starting positions, from which r²SCAN+rVV10 relaxed it, with its middle held. A reconstruction may have been missed.", "The remaining notes are on the crystal's structure and ground state.", "The gap of a halide in r²SCAN+rVV10 is typically 25 to 35% too narrow, by our tests."], "caution": "Some of these results are doubtful; see the notes after them.", "values": {"surface_energy_J_per_m2": 0.36, "ionisation_energy_eV": 7.77, "electron_affinity_eV": 1.95, "ionisation_energy_hse06_eV": 8.35, "electron_affinity_hse06_eV": 1.91, "gap_at_face_eV": 5.82, "tensile_surface_stress_averaged_over_directions_N_per_m": 0.2, "outer_atoms_move_out_from_slab_middle_A": {"Cl": {"least": -0.24, "greatest": 0.48}}}, "structure": {"cell": {"a": 7.036, "c": 11.773}, "sites": [["Rb", "2a", 0, 0, 0], ["Rb", "2c", "1/3", "2/3", 0.25], ["Mg", "4f", "1/3", "2/3", 0.6184], ["Cl", "6g", 0.5, 0, 0], ["Cl", "6h", 0.8274, 0.6548, 0.25]], "relaxed_in": "r²SCAN+rVV10", "starting_structure": "a calculated one from the Materials Project", "slab": {"atoms": 100, "thickness_A": 21.2, "surface_cell": {"a": 7.04, "b": 16.94, "gamma": 90.0}}}, "ground_state": {"method": "r²SCAN+rVV10", "program": "dft", "energy_above_hull_meV_per_atom": 0, "magnetic_order": "none"}, "notes_on_the_results": {"notes": ["Relaxing moves Cl atoms by up to 1.8 Å, so the values are of a face that has rearranged, and may no longer end as it was cut."]}, "run_times": {"this_property": ["The learned potential PET-OMat, first guess at the structure, which DFT may not use (20 atoms): 14 s on 4 vCPUs (Intel Xeon).", "The learned potential PET-OMat, screening and relaxations of candidate slabs, 4 runs: from 1.8 min (at most 128 atoms, 1 face) to 9.1 min (at most 128 atoms, 13 faces) on 16 vCPUs (AMD EPYC), summing to 20 min.", "r²SCAN+rVV10 single point, 11 runs (cell with vacuum): from 23 s (40 atoms, 2 k-points) to 1.8 min (100 atoms, 6 k-points) on 16 vCPUs (Intel Xeon), summing to 7.9 min.", "r²SCAN+rVV10 single point, 11 runs: from 12 s (20 atoms, 30 k-points) to 1.8 min (40 atoms, 6 k-points, cell with vacuum) on 4 vCPUs, summing to 7.9 min.", "r²SCAN+rVV10 relaxation in a fixed cell, 3 runs (cell with vacuum): from 54 s (40 atoms, 6 k-points, 4 steps) to 68 s (60 atoms, 3 k-points, 5 steps) on 4 vCPUs, summing to 3.1 min.", "r²SCAN+rVV10 relaxation in a fixed cell, 7 runs (cell with vacuum): from 27 s (60 atoms, 6 k-points, 5 steps) to 89 s (100 atoms, 3 k-points, 6 steps) on 16 vCPUs, summing to 6.8 min.", "r²SCAN+rVV10 single point with band energies, 5 runs (cell with vacuum): from 70 s (60 atoms, 6 k-points, bands at 14 k-points) to 5.4 min (100 atoms, 6 k-points, bands at 14 k-points) on 16 vCPUs (Intel Xeon), summing to 13 min.", "r²SCAN+rVV10 single point with band energies (20 atoms, 18 k-points, bands at 1 k-point): 7 s on 4 vCPUs (AMD EPYC).", "HSE06 single point, 6 runs: from 19 s (20 atoms, 18 k-points) to 3.0 min (40 atoms, 4 k-points, cell with vacuum) on 16 vCPUs (Intel Xeon), summing to 9.2 min.", "Together these used 16 vCPU-hours.", "These runs were for 5 cuts of its faces together."]}}